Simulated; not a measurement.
{"formula": "YScO3", "space_group": "Ibca", "property": "point defect", "of": {"defect": "Zr on Sc's site", "site": ["Sc", "8c", 0.4626, 0, 0.25]}, "method": {"name": "r²SCAN supercell at one k-point, searched from several starting structures in PBEsol, corrected for its size, and set against HSE06's band edges, with the energies of the states that are stable or nearly so from a larger supercell of 160 atoms", "program": "VASP 6.6.1, with our DFT code for the band edges and the permittivity, and pydefect 0.10.1 for the correction", "known_error": "Twenty donors' levels were 0.15 eV from measured ones on average, but the seven deeper than 0.1 eV were 0.4 off and the worst 1.4; formation energies were 0.5 eV off for Schottky and Frenkel pairs, nearly all in halides, and a like calculation of neutral oxygen vacancies was 0.8 eV off; those tests had no larger supercell."}, "notes": ["The remaining notes are on the crystal's structure and ground state.", "The gap in r²SCAN is typically 20 to 30% too narrow, by our tests."], "caution": "Some of these results are doubtful; see the notes after them.", "values": {"host_band_gap_eV": 5.62, "stable_charges": null, "transition_levels": [{"charges": "+1/0", "above_valence_band_eV": null, "below_conduction_band_eV": null}, {"charges": "0/-1", "above_valence_band_eV": null, "below_conduction_band_eV": null}, {"charges": "-1/-2", "above_valence_band_eV": 5.33, "below_conduction_band_eV": 0.29}, {"charges": "-2/-3", "above_valence_band_eV": 5.51, "below_conduction_band_eV": 0.1}], "formation_energy_with_fermi_level_at_valence_band_top_eV": {"+1": -4.41, "0": null, "-1": 5.49, "-2": 10.81, "-3": 16.33}, "formation_energy_with_fermi_level_in_mid_gap_eV": -1.6, "growth_for_these_energies": {"favours_the_defect": "most", "chemical_potentials_from_elements_at_0_K_eV": {"Zr": -0.2, "Sc": -1.23}, "in_equilibrium_with": ["the phases into which the crystal would decompose, in its place", "solid Sc₂O₃ from the Materials Project", "solid Y₃ScO₆ (structure by analogy)", "solid ZrO (structure by analogy)", "solid Y₄Zr₃O₁₂ from the Materials Project"]}, "unpaired_electrons": {"+1": 0, "0": 1, "-1": 0, "-2": 1, "-3": 0}}, "structure": {"cell": {"a": 10.187, "b": 10.213, "c": 10.293}, "sites": [["Y", "8d", 0.25, 0.0322, 0], ["Y", "8e", 0, 0.25, 0.0361], ["Sc", "8b", 0.25, 0.25, 0.25], ["Sc", "8c", 0.4626, 0, 0.25], ["O", "16f", 0.1098, 0.1505, 0.8744], ["O", "16f", 0.1163, 0.1082, 0.1616], ["O", "16f", 0.1577, 0.1224, 0.6182]], "relaxed_in": "r²SCAN", "starting_structure": "an ordered model of a disordered alloy, made by putting other elements into a structure from the Materials Project or the Crystallography Open Database and relaxing it with the learned potential PET-OMat"}, "ground_state": {"method": "r²SCAN", "program": "our DFT code", "energy_above_hull_meV_per_atom": 38, "magnetic_order": "none"}, "notes_on_the_results": {"notes": ["Charges from +1 to −3 were calculated, in a supercell of 80 atoms whose images lie 10.2 Å apart. There, at one mean-value k-point, away from Γ, VASP relaxed 39 defect structures with PBEsol, and then, with r²SCAN, the best at each charge that the defect held. A relaxation stops, often at its first step in the second functional, once it is predicted to gain under 4 meV more in the first or 8 meV in the second, and that gain is counted. One that runs out of steps may have up to 50 meV left. The size correction (after Kumagai and Oba) uses a static permittivity of 14.6 to 17.7 by axis. Each of two sites of Sc had its own search through the charges. The numbers here are for the site Sc2, on which the defect costs least in r²SCAN, to within 0.05 eV, at a charge of 0.", "Aligned by the mean electrostatic potential, HSE06's valence-band top lies 0.72 eV below r²SCAN's, and its conduction-band bottom 0.36 eV above r²SCAN's, whose gap is 4.54 eV with the supercell's settings. Unless it is said below, a deep level stays put while those edges move, so its depth changes by that edge's shift.", "With r²SCAN, VASP also relaxed the states that are stable or nearly so in a larger supercell, of 160 atoms whose images lie 14.4 Å apart, and corrected them likewise. That changed their energies by +0.01 eV at +1, 0.00 eV at 0, −0.02 eV at 0 with the electron trapped, +0.01 eV at −1, +0.05 eV at −2 and +0.10 eV at −3. The results include those changes, while the structures, the relaxation that follows a capture and any other state's energy are the first cell's. Counting from the valence-band top, the first cell alone gave (+1/0) at 4.75 eV; (0/−1) unsettled at 5.14 eV; (−1/−2) at 5.28 eV; (−2/−3) at 5.47 eV. Not all of that is settled.", "The charges' crossing (+1/−1) lies 4.95 eV above the valence-band top.", "At a charge of +1, it has 6 O at 2.09 to 2.19 Å, where Sc had 6 O at 2.12 to 2.21 Å. At a charge of −1, it has 6 O at 2.08 to 2.34 Å, where Sc had 6 O at 2.12 to 2.21 Å. At a charge of −2, with one unpaired electron and 48% of the atoms' spin on one Sc and one Zr, it has 6 O at 2.08 to 2.52 Å, where Sc had 6 O at 2.12 to 2.21 Å, and lies 0.3 Å off the site. At a charge of −3, it has 5 O at 2.06 to 2.34 Å, where Sc had 6 O at 2.12 to 2.21 Å (of which 1 O is now 2.85 Å away), and lies 0.5 Å off the site. At a charge of 0 the defect has the localised electron. 40% of its orbital is on one Zr, with 23% in all on two Y nearby. The Zr's 6 bonds to O, of 2.09 to 2.19 Å, change by between −0.02 and +0.15 Å.", "These energies put the crystal 38 meV per atom above its competing phases of other formulas, so it is taken as level with them, which narrows the chemical potentials' range or fixes them.", "The following capture's numbers are only for information, and aren't settled, since the energy of one of its two charges isn't. At a charge of 0 the defect can capture a hole from the valence-band top, which frees 4.71 eV. The atoms then move, by 2.5 amu^½ Å in mass-weighted distance, and give 1.21 eV to phonons, so the emission peaks at 3.51 eV. Of that relaxation, 0.36 eV is the correction for the cell's size, mostly for the ions' polarisation beyond it. The motion and its forces are only those within the cell. By the forces that set off that motion, the phonons' mean energy is 55 meV, and so the Huang–Rhys factor is 22. That makes the band 0.61 eV wide at half its height in the cold, and 0.69 eV at 300 K. The two states' parabolas cross 2.5 eV up, which is the classical barrier to capture without light. Any error in HSE06's gap passes into these energies.", "Where Zr has a partly filled d or f shell, its levels are less sure, since r²SCAN misplaces such a shell. That near the conduction-band bottom, and at so high a charge, (−1/−2) and (−2/−3) may not lie in the gap at all, given the error of the correction for the cell's size.", "The levels on the other site are only for information, and are from r²SCAN's energies in the first supercell, counted from HSE06's valence-band top. On Sc1 it costs 0.16 eV more in mid-gap, and has (+1/0) at 4.81 eV; (0/−1) at 5.09 eV.", "At a charge of 0 the electron is loosely trapped. In our tests such ones came out up to 1.1 eV deeper than in HSE06, so that charge's energy and levels aren't settled.", "These numbers aren't settled, and are only for information. The charges that came out stable are +1, 0, −1, −2 and −3. With the Fermi level at the valence-band top, the formation energy came out at 0.31 eV at a charge of 0. A localised carrier's energy is from an orbital of the distorted cell without it, and moves with its band edge from r²SCAN to HSE06. Counted from the valence-band top, the runs put the level (+1/0) at 4.71 eV and the level (0/−1) at 5.18 eV.", "O₂ is taken as no richer than at 1000 K and 1 bar, and all else is at 0 K. With the Fermi level less than 4.41 eV above the valence-band top, or less than 0.21 eV below the conduction-band bottom, its energy is below zero, so it would form until it had pushed the Fermi level back.", "The level (−1/−2) lies inside r²SCAN's own conduction band, and would leave the gap if it moved with that edge to HSE06's. The level (−2/−3) lies inside r²SCAN's own conduction band, and would leave the gap if it moved with that edge to HSE06's. By this method, the last electron at a charge of −2 and −3 is bound hardly more deeply, if at all, than one that traps itself in the perfect crystal, which gains 0.47 eV with its self-interaction avoided. So it may belong or pass to the host, and those charges may not be stable. The charge −2 is stable by only 0.09 eV, which is within this method's error, so it may not be stable at all. Only the nearest neighbours are listed, so longer bonds may be left out. An element's sites are numbered in the order in which the structure lists them. HSE06 often makes so wide a gap too narrow, by a few tenths of an eV or, in the widest, by over 2 eV, so levels may lie further from one edge or both than is given, and one just inside the true gap may be missed. The edges' error also passes into the formation energies of charged states, and of those with a shallow or localised carrier.", "The remaining notes are on the crystal's structure and ground state.", "Another structure of this formula, one from the Materials Project in space group Pnma, lies 23 meV per atom below the crystal."]}, "run_times": {"this_property": ["Our DFT code, r²SCAN single point (40 atoms, 3×3×3 k-mesh): 17 s on 4 vCPUs (AMD EPYC).", "Our DFT code, HSE06 single point with band energies (40 atoms, 16 k-points, bands at 5 k-points): 5.4 min on 16 vCPUs (Intel Xeon).", "Our DFT code, r²SCAN single point with band energies (40 atoms, 32 k-points, bands at 4 k-points): 28 s on 4 vCPUs (Intel Xeon 6975P-C).", "Our DFT code, r²SCAN DFPT Γ-point phonons, permittivity and Born charges with their ground state (40 atoms, 3×3×3 k-mesh, further k-points of its own for the field's response): 7 s on one H100 GPU.", "pydefect, finite-size charge corrections, 52 runs: 1 to 5 s each on 4 vCPUs (AMD EPYC), summing to 2.3 min.", "Its runs, timed or not, include those on the perfect crystal, and any on an element, but not those behind its hull of competing phases."]}}